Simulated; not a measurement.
{"title": "The residual resistivity of Co2Si (space group Pnma) with Si on sites of Co, 3.1 for each 100 of all its sites, which is 5% of its Co sites", "composition, at.%": {"Co": 63.5, "Si": 36.5}, "the perfect crystal": "Co2Si (space group Pnma), Pnma (62)", "series": ["The residual resistivity of Co2Si (space group Pnma) with Si on sites of Co", "The residual resistivity of Co2Si (space group Pnma) with defects, about 3 for each 100 of all the crystal's sites", "The residual resistivity of silicides with Si on sites of the other element, about 3 for each 100 of all the crystal's sites"], "method": "The Kubo–Greenwood formula, summed by our own script on the levels and velocities of plane-wave PAW DFT in VASP 6.6.1, in PBEsol, r²SCAN and LDA, all on structures that PBEsol relaxed at 400 eV on 2×2×2 k-points. Each method has one self-consistent run on each cell, on 8 other inequivalent k-points, at 400 eV, with a Gaussian smearing of 0.1 eV and the PBE PAW datasets Si and Co. The moments are collinear and began parallel, but were free to turn over, and no other magnetic order was tried. Each spin's resistivity is fitted alone, and the two are combined in parallel, as if no spin flipped. PBEsol comes first, since r²SCAN tends to overestimate metals' moments. Since weak moments are easily lost, each run's charge first settled without spin, and moments of 0.8 μB on each Co then had 20 steps of plain mixing, before Pulay's. The atoms' relaxation lacked that care, and may have had smaller moments or none. A periodic cell conducts perfectly by itself, so each one's conductivity, as a mean over directions, was summed with an added scattering rate η of 0.1 to 0.5 eV (a Lorentzian's half width), and fitted to 1/(ρ + aη) + cη. The result is the cells' mean ρ, and the extrapolation is our own. The atoms are at rest, so it leaves out phonons, as well as grain boundaries, surfaces, spin–orbit coupling and localisation beyond the cell.", "structures found by": "Three supercells of different shapes each had 128 Co and 64 Si sites. In each, 6 random Co atoms were replaced by Si. Each cell was shaken and relaxed on the learned potential PET-MAD, and PBEsol then relaxed its atoms and its cell. The disorder is frozen in, and wasn't annealed. We didn't calculate whether the crystal would hold so much, or would hold it in this form, so a real film may instead have other defects, clusters or a second phase.", "our tests": "We compared about 680 of our results with about 3 defects for each 100 sites, in PBEsol, with the dilute limit by another method and program, which they needn't match exactly. In hosts with ample carriers, about 530 defects with no spin gave a median of 0.99 times that limit, with four fifths between 0.78 and 1.22 times, and all between 0.3 and 2.5. Another 70 weak scatterers, whose limit is under 5 µΩ·cm, gave 0.8 to 2.3 times, and 34 that were run with spin 0.2 to 1.9. In semimetals and other hosts with few carriers, 46 gave 0.1 to 3.3 times. That leaves out the cases that we call unresolved and ten whose guests lay in another place, and no larger amount was compared. The functionals share these errors, so their spread is no bound on them.", "lab check": "This method narrowly passed its lab check on crystals. r²SCAN (or PBEsol, for three with moments) was off by a factor of 1.32 on average, where our limit for passing is 1.35, against the measured residual resistivities of 21 crystals with 2 to 26% of vacancies or solutes. It gave 0.6 to 1.3 times the measured value, but 3.5 times for one nitride whose perfect crystal is unstable. It put in the right order all ten pairs that differ only in amount, and whose measured values differ by over 20%. None had interstitials or exchanged atoms, and none was of NiAl, TiN, Ru, Mo, Rh or Ir.", "doubts": ["Its moments began parallel, and its electrons' spins never flip. Unaligned moments or spin–orbit coupling could raise the value. r²SCAN tends to overestimate metals' moments.", "Some of these results are doubtful; see the notes after them."], "the methods' range, as % of their mean": 18, "the first cell": {"vectors, Å": [[-9.656, -3.656, -6.993], [-9.698, 3.648, 7.057], [0.028, 10.961, -7.028]], "atoms, Å": [["Si", -11.11, 11.88, -2.74], ["Si", -13.11, 2.77, 2.8], ["Si", -3.81, 8.22, -7.78], ["Si", -10.67, 2.74, 0.81], ["Si", -12.75, 6.4, 0.55], ["Si", -11.13, 4.57, 4.3], ["Si", -3.04, 2.76, -4.02], ["Si", -3.89, 0.93, -0.77], ["Si", -10.35, 6.4, 0.79], ["Si", -11.11, 8.21, -2.71], ["Si", -13.04, 10.04, -4.23], ["Si", -13.58, 8.26, -0.87], ["Si", -10.61, 10.04, -6.25], ["Si", -8.2, 2.75, -6.33], ["Si", -5.45, 2.73, -4.05], ["Si", -6.35, 0.88, -2.64], ["Si", -8.29, 2.74, -3.92], ["Si", -8.74, 0.89, -0.65], ["Si", -5.74, 2.79, -6.54], ["Si", -6.26, 11.87, -2.77], ["Si", -8.23, 2.73, 2.85], ["Si", -8.71, 11.9, -0.72], ["Si", -5.82, 2.73, 0.78], ["Si", -5.54, 6.37, -3.93], ["Si", -6.42, 4.5, -2.58], ["Si", -8.29, 6.33, -4.29], ["Si", -8.72, 4.56, -0.67], ["Si", -5.73, 6.38, -6.41], ["Si", -15.94, 0.91, -2.7], ["Si", -8.17, 6.43, 2.78], ["Si", -18.35, 0.92, -0.66], ["Si", -5.77, 6.41, 0.8], ["Si", -6.32, 8.29, -2.68], ["Si", -8.19, 10.01, -4.24], ["Si", -8.7, 8.22, -0.72], ["Si", -5.77, 10.01, -6.27], ["Si", -16.21, 4.34, -0.36], ["Si", -15.17, 6.43, -4.09], ["Si", -16.06, 4.57, -2.78], ["Si", -17.98, 6.39, -4.24], ["Si", -8.98, 0.84, -7.73], ["Si", -15.44, 6.4, -6.48], ["Si", -16.07, 8.23, -2.68], ["Si", -8.19, 6.37, -11.27], ["Si", -8.73, 4.64, -7.79], ["Si", -15.46, 10.03, -6.24], ["Si", -11.09, 8.22, -9.77], ["Si", -13.05, -0.92, -4.2], ["Si", -13.49, 8.22, -7.76], ["Si", -10.68, -0.91, -6.21], ["Si", -1.4, 4.56, -2.72], ["Si", -3.15, 6.37, -4.31], ["Si", -3.93, 4.55, -0.8], ["Si", -10.64, 10.05, 0.77], ["Si", -11.13, 0.89, -2.72], ["Si", -13.1, 2.75, -4.24], ["Si", -13.54, 0.92, -0.7], ["Si", -10.81, 2.73, -6.18], ["Si", -11.08, 4.57, -9.76], ["Si", -3.39, 10.03, -4.26], ["Si", -13.52, 4.56, -7.8], ["Si", -0.94, 10.06, -6.29], ["Si", -11.14, 4.59, -2.67], ["Si", -12.78, 6.4, -4.24], ["Si", -13.46, 4.54, -0.87], ["Si", -10.59, 6.37, -6.24], ["Si", -6.24, 8.23, -9.8], ["Si", -8.19, -0.88, -4.26], ["Si", -8.67, 8.21, -7.74], ["Si", -15.37, 2.61, 0.94], ["Co", -12.94, 2.75, 0.49], ["Co", -11.24, 11.88, -0.43], ["Co", -10.52, 2.74, 3.11], ["Co", -13.65, 11.88, -3.03], ["Co", -14.29, 0.83, 1.61], ["Co", -9.85, 13.72, -1.51], ["Co", -11.88, 11.88, -5.0], ["Co", -12.31, 2.75, 5.07], ["Co", -1.61, 0.91, -0.44], ["Co", -10.43, 6.4, 3.12], ["Co", -4.06, 0.98, -3.11], ["Co", -14.33, 4.7, 1.31], ["Co", -0.22, 2.67, -1.52], ["Co", -11.93, 4.6, 2.03], ["Co", -2.63, 2.75, -1.87], ["Co", -12.88, 10.04, -6.54], ["Co", -11.25, 8.18, -0.4], ["Co", -10.48, 10.04, -3.93], ["Co", -13.67, 8.17, -3.13], ["Co", -14.3, 8.16, -5.52], ["Co", -9.85, 10.05, -1.5], ["Co", -11.85, 8.25, -5.05], ["Co", -12.26, 10.04, -1.97], ["Co", -6.43, 0.9, -0.38], ["Co", -8.84, 0.85, -2.98], ["Co", -9.46, 0.98, -5.46], ["Co", -5.12, 2.74, -1.6], ["Co", -6.99, 1.19, -5.01], ["Co", -7.53, 2.69, -1.78], ["Co", -8.12, 2.73, 0.57], ["Co", -16.08, 8.26, -7.47], ["Co", -5.68, 2.74, 3.08], ["Co", -8.83, 11.86, -3.03], ["Co", -9.5, 0.9, 1.6], ["Co", -14.66, 10.06, -8.52], ["Co", -7.05, 11.86, -5.01], ["Co", -7.46, 2.75, 5.08], ["Co", -8.04, 6.38, -6.55], ["Co", -6.43, 4.57, -0.36], ["Co", -8.84, 4.61, -2.97], ["Co", -9.42, 4.46, -5.49], ["Co", -5.09, 6.38, -1.59], ["Co", -6.95, 4.43, -4.87], ["Co", -7.47, 6.42, -1.97], ["Co", -8.05, 6.39, 0.49], ["Co", -16.08, 0.92, -0.39], ["Co", -15.36, 2.76, -3.9], ["Co", -8.86, 4.58, 4.01], ["Co", -9.48, 4.53, 1.61], ["Co", -14.75, 2.8, -1.43], ["Co", -7.07, 4.56, 2.04], ["Co", -17.13, 2.72, -1.92], ["Co", -8.05, 10.03, -6.52], ["Co", -6.42, 8.17, -0.44], ["Co", -5.67, 10.02, -3.99], ["Co", -8.82, 8.2, -3.04], ["Co", -9.43, 8.21, -5.46], ["Co", -5.0, 10.05, -1.61], ["Co", -6.98, 8.06, -4.94], ["Co", -7.45, 10.09, -1.96], ["Co", -8.08, 10.06, 0.45], ["Co", -18.46, 4.59, -2.98], ["Co", -9.44, 8.27, 1.58], ["Co", -14.88, 6.42, -1.8], ["Co", -16.67, 4.7, -4.97], ["Co", -7.54, 2.52, -8.45], ["Co", -17.74, 10.06, -6.5], ["Co", -6.4, 4.6, -7.5], ["Co", -15.34, 10.0, -3.94], ["Co", -8.76, 4.52, -10.05], ["Co", -9.47, 11.88, 1.56], ["Co", -4.99, 6.44, -8.63], ["Co", -16.67, 8.1, -4.94], ["Co", -7.43, 6.43, -9.0], ["Co", -3.31, 2.75, 0.49], ["Co", -11.21, 8.21, -7.45], ["Co", -10.49, -0.92, -3.93], ["Co", -13.64, 8.21, -10.06], ["Co", -4.66, 0.9, 1.55], ["Co", -9.84, 10.03, -8.52], ["Co", -11.87, 8.21, -12.04], ["Co", -12.28, -0.93, -1.93], ["Co", -3.22, 6.36, -6.62], ["Co", -11.3, 0.9, -7.42], ["Co", -0.84, 6.39, -3.95], ["Co", -4.12, 4.59, -3.16], ["Co", -4.58, 4.47, -5.64], ["Co", -9.92, 2.78, -8.49], ["Co", -11.87, 8.14, 1.99], ["Co", -2.64, 6.38, -2.0], ["Co", -13.01, 2.73, -6.57], ["Co", -11.27, 0.91, -0.41], ["Co", -10.54, 2.74, -3.89], ["Co", -13.67, 0.91, -3.01], ["Co", -4.67, 4.56, 1.57], ["Co", -9.9, 2.74, -1.45], ["Co", -11.91, 0.91, -4.99], ["Co", -12.3, 2.74, -1.95], ["Co", -3.23, 10.05, -6.57], ["Co", -11.25, 4.57, -7.44], ["Co", -10.47, 6.39, -10.97], ["Co", -4.02, 8.15, -3.11], ["Co", -4.62, 8.14, -5.51], ["Co", -9.85, 6.42, -8.56], ["Co", -2.19, 8.25, -5.07], ["Co", -12.25, 6.38, -9.0], ["Co", -12.88, 6.38, -6.58], ["Co", -11.24, 4.63, -0.35], ["Co", -10.5, 6.38, -3.92], ["Co", -13.71, 4.63, -3.1], ["Co", -14.3, 4.66, -5.5], ["Co", -9.88, 6.4, -1.51], ["Co", -11.88, 4.53, -5.02], ["Co", -12.4, 6.4, -1.81], ["Co", -7.99, -0.85, -6.54], ["Co", -6.39, 8.22, -7.47], ["Co", -5.7, -0.87, -3.91], ["Co", -8.81, 8.23, -10.08], ["Co", -9.47, -2.72, -5.47], ["Co", -4.99, 10.05, -8.54], ["Co", -7.02, 8.22, -12.04], ["Co", -7.46, -0.96, -1.92]]}, "notes_on_the_results": {"doubts": ["In r²SCAN a higher range of η moves the value by over 20%.", "In PBEsol, r²SCAN and LDA the value may be too high, since it would fall by over 15% if each spin's were taken less the perfect crystal's, which should be zero.", "The perfect crystal should give zero, but gives 43 µΩ·cm in PBEsol, 22 µΩ·cm in r²SCAN and 52 µΩ·cm in LDA, as the fit can take low transitions between a crystal's own bands for scattering. So the method may not resolve this value, which could be much too high.", "The perfect crystal has few or slow carriers, which so few k-points sample poorly, so with few or weak defects the value may be off severalfold.", "Any ferromagnetism of this crystal is weak, depends on the functional, and may not be the real crystal's."]}, "run_times": ["relaxations with the learned potential PET-MAD, and not DFT, 4 runs (192 atoms): 26 to 47 s each on 4 vCPUs (Intel Xeon).", "PBEsol test for moments, in VASP, 4 runs (192 atoms): 1,177 to 2,934 s each on 32 vCPUs (AMD EPYC, Intel Xeon).", "PBEsol relaxation, in VASP, 5 runs (192 atoms): 2,010 to 7,168 s each on 32 vCPUs (AMD EPYC, Intel Xeon).", "r²SCAN single point with optical matrix elements, in VASP, 6 runs (192 atoms): 5,843 to 13,838 s each on 32 vCPUs (AMD EPYC, Intel Xeon).", "PBEsol single point with optical matrix elements, in VASP, 6 runs (192 atoms): 4,363 to 6,919 s each on 32 vCPUs (AMD EPYC, Intel Xeon).", "LDA single point with optical matrix elements, in VASP, 6 runs (192 atoms): 4,820 to 10,152 s each on 32 vCPUs (AMD EPYC, Intel Xeon)."]}